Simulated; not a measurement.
{"material": "amorphous Ge₂₂Si₉Sb₅Te₆₄", "family": "selector and phase-change alloys", "design": {"base": "Te", "second": "Si", "second_percent": 9, "third": "Sb", "third_percent": 5, "fourth": "Ge", "fourth_percent": 22}, "nominal_atomic_percent": {"Ge": 22.0, "Sb": 5.0, "Si": 9.0, "Te": 64.0}, "method": "One cell of this glass, which learned potentials quenched from the melt and DFT then relaxed. One cell's values scatter about the glass's. The melts were cooled under a load, which was chosen to bring six trial glasses near their measured densities. So fast a quench leaves more disorder than a real glass has, and the composition may really crystallise or unmix. VASP then calculated the cells in r²SCAN+rVV10 at one k-point, without spin. A cell counts as relaxed if no force is over 0.15 eV/Å. A learned potential proposes how the ions follow a strain or a field, and directions in which it slides are pinned. That can leave one cell's modulus a fifth too high. The moduli are Voigt's averages, an upper bound. Neighbours are counted within 0.4 Å of the sum of their covalent radii but not across four-membered rings, and their means are over the atoms. The mean bond length averages each kind of bond's median. The formation energy is from the elements' crystals and molecules, whose runs had their own cutoff and k-meshes, with no correction. The electrons' responses are plain r²SCAN's. The spectrum is of independent electrons on a finer mesh, with the empty bands raised by HSE06's shift. Tauc's line is fitted where α is 100,000 to 400,000 per cm. The index is at 1550 nm, from that spectrum alone. The index leaves out the defects' absorption, below the Tauc gap or under 0.25 eV in r²SCAN. A nearly gapless cell's index can be a fifth from the others'.", "check_against_measurements": {"summary": "Against measurements on chalcogenide films and glasses, this method's mean error, and its root-mean-square error in a change, were: density 3% low and 4% (32 cases, and 1 with no value); Young's modulus 14% low and 20% (32 cases); index 7% high and 11% (18 cases); dielectric constant κ 4% high and 24% (8 cases, and 2 with no value); Tauc gap 22% low and 29% (27 cases). Over amorphous materials of all sorts, they were 1% high and 2% for 50 bond lengths, and 1% high and 13% for 53 coordination numbers. Between like materials the Tauc gap did no better than predicting no change. There were too few cases to judge dielectric constant κ. No formation energy or thermal conductivity was compared.", "properties": {"density": {"bar": "met", "least_change_taken_as_resolved": "10%"}, "Young's modulus": {"bar": "missed, with an error in a change of 20%, against a bar of 13% and 44% for predicting no change", "least_change_taken_as_resolved": "22%"}, "refractive index": {"bar": "missed, with an error in a change of 11%, against a bar of 3.5% and 22% for predicting no change", "least_change_taken_as_resolved": "13%"}, "mean bond length": {"bar": "missed, with an error in a change of 2.7% among films, against a bar of 2% and 22% for predicting no change", "least_change_taken_as_resolved": "4%"}, "mean coordination number": {"bar": "missed, with an error in a change of 13% (15% among films), against a bar of 10% and 69% for predicting no change", "least_change_taken_as_resolved": "17%"}}, "failed": {"Tauc gap, between like materials": "an error in a change of 29%, against a bar of 9% and 24% for predicting no change"}}, "atoms_in_the_cell": {"Ge": 22, "Sb": 4, "Si": 9, "Te": 63}, "density_g_per_cm3": 5.147, "youngs_modulus_gpa": 19.769, "mean_coordination": 2.673, "mean_bond_length_angstrom": 2.701, "formation_energy_ev_per_atom": 0.05, "refractive_index": 4.136, "tauc_gap_ev": 0.608, "bulk_modulus_gpa": 14.759, "shear_modulus_gpa": 7.742, "hse06_gap_between_levels_at_gamma_ev": 0.386, "failures": ["It gave no response to a field. Its ε∞ was very uneven or far too large, as a level in the gap can make it, and is left out."], "structure_from_the_learned_potential": {"cubic_cell_side_angstrom": 14.823, "positions_angstrom": {"Ge": [[12.137, 4.618, 7.47], [9.075, 3.068, 14.24], [2.937, 14.34, 8.723], [12.987, 10.133, 4.461], [10.271, 11.089, 11.992], [10.787, 7.995, 5.864], [9.254, 11.135, 7.269], [2.51, 14.171, 12.401], [14.568, 5.674, 10.173], [13.463, 0.847, 2.701], [5.405, 11.855, 10.324], [5.234, 8.966, 7.293], [9.059, 6.868, 1.723], [0.146, 13.114, 5.163], [10.894, 4.282, 4.255], [2.261, 2.668, 2.219], [3.46, 14.445, 5.406], [8.289, 3.194, 8.944], [7.882, 10.05, 3.816], [6.388, 12.496, 6.101], [2.182, 10.16, 3.153], [4.467, 5.589, 0.67]], "Sb": [[11.01, 3.69, 1.135], [1.267, 10.664, 9.126], [12.964, 8.545, 0.684], [4.929, 12.826, 2.332]], "Si": [[14.655, 2.522, 11.393], [1.052, 6.751, 1.357], [12.824, 8.084, 8.483], [5.442, 9.283, 0.31], [6.95, 10.884, 14.323], [5.855, 5.128, 8.033], [5.499, 2.084, 0.688], [3.484, 8.114, 10.169], [13.537, 14.773, 13.939]], "Te": [[10.189, 2.433, 11.978], [7.72, 1.671, 10.979], [12.688, 11.412, 12.952], [9.792, 5.547, 6.304], [0.624, 8.191, 14.144], [1.333, 4.023, 4.437], [1.845, 14.039, 3.389], [3.429, 12.364, 7.064], [14.726, 3.179, 8.967], [10.465, 6.388, 14.394], [5.429, 6.566, 6.048], [11.557, 13.358, 14.703], [13.088, 0.507, 11.506], [11.689, 6.146, 9.662], [8.599, 4.463, 2.712], [9.045, 12.484, 5.031], [4.89, 3.291, 2.834], [11.912, 13.65, 6.823], [0.674, 13.26, 14.261], [6.493, 2.874, 7.088], [5.023, 14.66, 10.178], [4.672, 7.596, 13.501], [5.955, 8.42, 9.918], [14.348, 10.63, 2.166], [7.727, 1.025, 0.323], [6.58, 7.895, 2.171], [11.613, 10.486, 8.413], [9.873, 9.241, 10.274], [8.998, 9.597, 13.731], [0.331, 10.627, 5.95], [13.674, 2.845, 4.627], [13.743, 4.568, 12.512], [9.621, 13.393, 11.014], [10.526, 8.492, 3.192], [1.914, 4.662, 0.25], [14.163, 8.998, 10.449], [5.185, 10.653, 4.477], [2.093, 2.011, 12.365], [13.756, 7.311, 6.334], [2.756, 7.507, 3.037], [2.421, 8.249, 7.895], [2.556, 1.502, 6.981], [5.158, 3.683, 13.534], [10.296, 1.823, 5.241], [7.643, 12.188, 1.567], [3.888, 0.206, 0.446], [0.894, 13.718, 10.213], [14.446, 0.092, 7.001], [5.945, 14.76, 4.69], [2.757, 10.13, 11.511], [12.495, 12.878, 4.2], [3.438, 10.837, 0.713], [8.1, 8.92, 6.616], [7.868, 12.747, 8.916], [5.997, 12.617, 12.826], [2.794, 5.864, 11.171], [13.833, 2.144, 0.336], [3.809, 4.172, 9.21], [10.68, 2.344, 8.2], [10.75, 1.001, 2.376], [13.635, 6.439, 2.433], [7.588, 5.152, 13.752], [7.73, 5.694, 9.621]]}}, "structure_relaxed_by_dft": {"cubic_cell_side_angstrom": 14.959, "positions_angstrom": {"Ge": [[12.223, 4.846, 7.586], [9.153, 2.942, 14.432], [2.885, 14.29, 8.782], [12.984, 10.351, 4.338], [10.351, 11.272, 12.188], [10.802, 8.295, 5.872], [9.331, 11.248, 7.3], [2.364, 14.243, 12.327], [14.788, 5.745, 10.234], [13.63, 0.858, 2.67], [5.412, 11.83, 10.44], [5.156, 9.104, 7.315], [9.2, 6.976, 1.772], [0.254, 13.053, 5.393], [11.091, 4.443, 4.414], [2.282, 2.639, 2.282], [3.509, 14.524, 5.438], [8.261, 3.281, 9.069], [7.917, 10.176, 3.746], [6.516, 12.562, 6.128], [2.208, 10.175, 3.243], [4.565, 5.493, 0.708]], "Sb": [[11.105, 3.659, 1.177], [1.439, 10.78, 9.205], [13.154, 8.668, 0.65], [4.942, 12.946, 2.331]], "Si": [[14.803, 2.587, 11.499], [1.1, 6.751, 1.337], [13.016, 8.261, 8.643], [5.472, 9.282, 0.345], [6.943, 10.888, 14.405], [5.876, 5.22, 7.976], [5.523, 1.961, 0.749], [3.663, 8.198, 10.379], [13.611, 0.054, 14.082]], "Te": [[10.109, 2.057, 12.186], [7.633, 1.62, 10.98], [12.765, 11.652, 13.15], [9.894, 5.798, 6.386], [0.678, 8.213, 14.279], [1.291, 4.131, 4.375], [1.842, 14.09, 3.463], [3.333, 12.385, 6.993], [14.776, 3.241, 9.063], [10.474, 6.4, 14.509], [5.618, 6.736, 5.997], [11.676, 13.584, 14.935], [13.155, 0.643, 11.652], [11.942, 6.319, 9.858], [8.803, 4.568, 2.852], [9.068, 12.622, 5.047], [4.924, 3.141, 2.914], [12.016, 13.804, 6.83], [0.62, 13.476, 14.332], [6.679, 3.021, 7.008], [4.955, 14.652, 10.254], [4.731, 7.529, 13.704], [6.097, 8.619, 9.936], [14.537, 10.755, 2.134], [7.783, 0.936, 0.451], [6.644, 7.935, 2.227], [11.71, 10.6, 8.547], [10.074, 9.374, 10.487], [9.014, 9.626, 13.803], [0.003, 10.381, 6.175], [13.905, 2.732, 4.747], [14.047, 4.7, 12.627], [9.717, 13.504, 11.035], [10.686, 8.677, 3.142], [1.985, 4.637, 0.278], [14.431, 9.216, 10.523], [5.254, 10.699, 4.478], [2.102, 1.972, 12.395], [13.937, 7.456, 6.489], [2.761, 7.501, 3.076], [2.55, 8.252, 8.11], [2.554, 1.364, 7.092], [5.27, 3.587, 13.743], [10.412, 2.007, 5.432], [7.64, 12.23, 1.506], [3.886, 0.115, 0.346], [0.676, 13.809, 10.147], [14.543, 0.196, 6.991], [6.015, 14.822, 4.731], [2.881, 10.306, 11.636], [12.763, 13.097, 4.212], [3.47, 10.855, 0.824], [8.194, 9.027, 6.621], [7.933, 12.816, 8.965], [6.07, 12.682, 12.911], [3.187, 5.835, 11.272], [13.853, 2.284, 0.316], [3.498, 4.724, 8.774], [10.751, 2.596, 8.32], [10.893, 1.03, 2.52], [13.785, 6.521, 2.395], [7.754, 5.096, 13.925], [7.578, 5.747, 9.783]]}}, "run_times": ["melt and quench on a learned NEP in LAMMPS, and an anneal on PET-MAD-S 1.6, 6 runs (98 to 102 atoms): 970 to 1,013 s each on 4 vCPUs (AMD EPYC).", "r²SCAN+rVV10 relaxation in VASP, 6 runs (98 to 102 atoms): 536 to 1,387 s each on 16 vCPUs (AMD EPYC).", "r²SCAN response to a field in VASP, 4 runs (98 to 102 atoms): 1,825 to 3,833 s each on 16 vCPUs (AMD EPYC, Intel Xeon).", "r²SCAN+rVV10 force constants in VASP, 4 runs (98 to 102 atoms): 504 to 871 s each on 16 vCPUs (AMD EPYC, Intel Xeon).", "r²SCAN+rVV10 elastic constants in VASP, 6 runs (98 to 102 atoms): 1,169 to 2,777 s each on 16 vCPUs (AMD EPYC).", "HSE06 levels in VASP, 4 runs (98 to 102 atoms): 219 to 332 s each on 16 vCPUs (AMD EPYC, Intel Xeon).", "r²SCAN optical spectrum in VASP, 4 runs (98 to 102 atoms): 504 to 813 s each on 16 vCPUs (AMD EPYC, Intel Xeon)."]}